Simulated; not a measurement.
{"formula": "Mg2In2Te5", "space_group": "P-3m1", "property": "spin–orbit splittings at the band edges", "method": {"name": "r²SCAN with spin–orbit coupling", "program": "dft", "known_error": "In our tests on 11 semiconductors with no atom heavier than tellurium, r²SCAN's split-off energies were typically 5% under the measured ones (in Carrier and Wei, arXiv:cond-mat/0403409), while its gaps are usually too narrow, and its spin splittings have had only one test against measurement (Sakano et al., arXiv:1205.3005)."}, "notes": ["The bands, and so the gap, were made self-consistent with spin–orbit coupling, with no atom moved.", "The crystal has an inversion, which with time reversal keeps every level twofold, so no band's spins are split.", "The remaining notes are on the crystal's structure and ground state.", "Without spin–orbit coupling, a narrow gap in r²SCAN+rVV10 of a compound of Sb, Te, Hg or Tl can be too wide as well as too narrow.", "With spin–orbit coupling a gap in r²SCAN+rVV10 is usually too narrow, so it needn't be nearer the real one than the gap without."], "caution": "The crystal's structure or ground state is in some doubt; see the notes after the results.", "structure": {"cell": {"a": 4.343, "c": 17.788}, "sites": [["Mg", "2d", "1/3", "2/3", 0.0967], ["In", "2d", "1/3", "2/3", 0.6706], ["Te", "1a", 0, 0, 0], ["Te", "2d", "1/3", "2/3", 0.4049], ["Te", "2d", "1/3", "2/3", 0.8228]], "relaxed_in": "r²SCAN+rVV10", "starting_structure": "a calculated one, made by putting other elements into a structure from the Materials Project or the Crystallography Open Database and relaxing it with the learned potential PET-OMat"}, "values": {"r²SCAN_gap_without_the_coupling_eV": 0.87, "r²SCAN_gap_with_the_coupling_eV": 0.65, "valence_top_at": "Γ", "conduction_bottom_at": "Γ", "valence_spin_splitting_meV": 0, "valence_spin_splitting_coefficient_α_eV_Å": 0, "conduction_spin_splitting_meV": 0, "conduction_spin_splitting_coefficient_α_eV_Å": 0}, "ground_state": {"method": "r²SCAN+rVV10", "program": "dft", "energy_above_hull_meV_per_atom": 20, "magnetic_order": "none"}, "notes_on_the_results": {"notes": ["Without the coupling, neither edge is a threefold level that lies clear of the other bands, so no split-off energy is given.", "The remaining notes are on the crystal's structure and ground state.", "The crystal's relaxation moved far from the starting structure."]}, "run_times": {"this_property": ["r²SCAN single point, 2 runs (9 atoms): 6 s (36 k-points) and 12 s (225 k-points) on 4 vCPUs (AMD EPYC).", "r²SCAN single point with band energies, 3 runs (9 atoms, 98 k-points): from 9 s (bands at 12 k-points) to 20 s (bands at 72 k-points) on 4 vCPUs (AMD EPYC), summing to 44 s.", "r²SCAN+SOC single point with band energies (9 atoms, 72 k-points, with a search for the band edges over many further k-points): 20 s on 16 vCPUs (Intel Xeon).", "Together these used 9.5 vCPU-minutes."]}}